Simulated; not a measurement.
{"formula": "CsCmPo2", "space_group": "R-3m", "property": "effective masses", "method": {"name": "r²SCAN+rVV10 without spin–orbit coupling or phonons, as the bare bands' conductivity masses, averaged over each edge's carriers at 300 K", "program": "The DFT code and BoltzTraP2 26.3.1", "known_error": "We have no test on magnets or on f bands, whose masses depend strongly on the functional."}, "notes": ["A carrier's mass is the harmonic mean over directions.", "The distance to the next band is the least at one k-point, among the states within 0.1 eV of the edge.", "The masses are averaged over magnetic domains.", "The moments are held in their order, which a real crystal may have lost at 300 K. Another order, even of nearly the same energy, can halve or double a heavy mass.", "In reality an actinide's 5f bands are much changed by spin–orbit coupling and by correlation, which are left out, so the figures for any edge that is made of them are only a rough guide.", "The remaining notes are on the crystal's structure and ground state.", "Nearly all the compounds of Cm and Po from which the hull is built are copies of like elements' compounds, so a missing competing phase is likelier than usual.", "The ground state's two gaps alone don't show whether spin–orbit coupling has inverted the bands.", "Without spin–orbit coupling, the gap in r²SCAN+rVV10 of a compound of Pb, Bi or Po can be far wider than the real one, as it is in PbTe and Bi₂Te₃.", "With spin–orbit coupling a gap in r²SCAN+rVV10 is usually too narrow, unless the bands are inverted, so it needn't be nearer the real one than the gap without.", "r²SCAN+rVV10 can choose the wrong magnetic order, or give one to a crystal that really has none."], "caution": "Some of these results are doubtful; see the notes after them.", "structure": {"cell": {"a": 4.678, "c": 27.12}, "sites": [["Cs", "3a", 0, 0, 0], ["Cm", "3b", 0, 0, 0.5], ["Po", "6c", 0, 0, 0.2323]], "relaxed_in": "r²SCAN+rVV10", "starting_structure": "a guess, made by putting other elements into another crystal's structure, with its cell estimated from like compounds, by learned potentials and a fit to DFT's volumes"}, "values": {"electron_mass_mₑ": 0.56, "electron_masses_by_direction_mₑ": {"in the ab plane": 0.47, "along c": 0.9}, "electron_density_of_states_mass_mₑ": 0.97, "effective_density_of_conduction_states_at_300_K_per_cm3": 2.4e+19, "distance_to_the_next_conduction_band_of_its_spin_eV": 0.23, "hole_mass_mₑ": 0.57, "hole_masses_by_direction_mₑ": {"in the ab plane": 0.41, "along c": 2.8}, "hole_density_of_states_mass_mₑ": 0.89, "effective_density_of_valence_states_at_300_K_per_cm3": 2.1e+19, "distance_to_the_next_valence_band_of_its_spin_eV": 0.0}, "ground_state": {"method": "r²SCAN+rVV10", "program": "dft", "energy_above_hull_meV_per_atom": 0, "magnetic_order": "antiferromagnetic"}, "notes_on_the_results": {"notes": ["Spin–orbit coupling, which is left out, takes much of r²SCAN+rVV10's gap, so the real masses may be far from these, and even several times lighter.", "The magnetic cell is twice as large as the crystal's primitive cell. That folds the bands, so the next band can be the same one, brought from another wavevector."]}, "run_times": {"this_property": ["r²SCAN+rVV10 single point with band energies, 6 runs (8 atoms, 128 k-points, spin-polarised): from 22 s (bands at 84 k-points) to 1.9 min (bands at 320 k-points) on 16 vCPUs, summing to 6.5 min.", "BoltzTraP2, band interpolation and Boltzmann transport (8 atoms, 18 bands, 615 irreducible k-points): 48 s on 4 vCPUs (Intel Xeon).", "Together these used 1.8 vCPU-hours."]}}